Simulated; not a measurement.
{"formula": "Al3BN4", "space_group": "Cm", "property": "band gap's change with temperature", "method": {"name": "the non-adiabatic theory of Allen, Heine and Cardona, with r²SCAN's electrons and harmonic phonons from displaced atoms in a supercell", "program": "VASP 6.6.1, with our DFT code for the Born charges and the electronic permittivity; phonopy 4.13.0 to test the phonons; and our own scripts for the force constants", "known_error": "In our tests on tetrahedral group IV, III–V and II–VI semiconductors, 12 slopes near 300 K were typically 12% off measurement, mostly too gentle, and 15 zero-point shifts 40% off (most against the values in Miglio et al., arXiv:2011.12765), mostly too large in size, but other crystals may err far more: in LiH the method missed nearly all of the gap's measured fall from 0 to 300 K."}, "notes": ["The remaining notes are on the crystal's structure and ground state.", "The gap in r²SCAN is typically 20 to 30% too narrow, by our tests."], "values": {"slope_at_300_K_meV_per_K": null, "zero_point_shift_meV": null, "shift_at_300_K_meV": null}, "structure": {"cell": {"a": 10.835, "b": 2.993, "c": 5.17, "beta": 117.64}, "sites": [["Al", "2a", 0, 0, 0], ["Al", "2a", 0.2391, 0, 0.5791], ["Al", "2a", 0.4838, 0, 0.4781], ["B", "2a", 0.7332, 0, 0.0493], ["N", "2a", 0.0495, 0, 0.3857], ["N", "2a", 0.2869, 0, 0.2625], ["N", "2a", 0.5668, 0, 0.8904], ["N", "2a", 0.7998, 0, 0.8281]], "relaxed_in": "r²SCAN", "starting_structure": "an ordered model of a disordered alloy, made by putting other elements into a structure from the Materials Project or the Crystallography Open Database and relaxing it with the learned potential PET-OMat"}, "ground_state": {"method": "r²SCAN", "program": "our DFT code", "energy_above_hull_meV_per_atom": 259, "band_gap_eV": 4.51, "magnetic_order": "none"}, "notes_on_the_results": {"notes": ["No shift is given. In r²SCAN it has an imaginary phonon, of 15i meV, away from Γ, so there are no harmonic vibrations to average over. That phonon's wave vector is (1, 0, 0), in the reciprocal axes of the cell that is given. Anharmonicity, which is left out, may still hold a warm crystal in this structure."]}, "run_times": {"this_property": ["Our DFT code, r²SCAN single point (8 atoms, 135 k-points): 5 s on 4 vCPUs (AMD EPYC).", "Our DFT code, r²SCAN DFPT permittivity and Born charges with their ground state (8 atoms, 135 k-points, 135-point k-mesh for the density and further k-points of its own for the field's response): 7 s on 16 vCPUs (AMD EPYC).", "The learned potential PET-OMAD, relaxation, and quasi-harmonic phonons in supercells (8-atom unit cell): 3.0 min on 4 vCPUs (AMD EPYC).", "The learned potential PET-MAD, relaxation, and quasi-harmonic phonons in supercells (8-atom unit cell): 3.5 min on 4 vCPUs (AMD EPYC)."]}}